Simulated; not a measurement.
{"formula": "Ba2Pd6BP", "space_group": "R-3m", "property": "Bader charges", "method": {"name": "r²SCAN, with Bader's analysis of the density", "program": "our DFT code", "known_error": "In our tests on over 100 crystals, our DFT code's and VASP's mean charges of an element differed by 0.01 e in the median, and by about 0.3 e at most, in perchlorates, where our DFT code's match a calculation with all the electrons."}, "notes": ["A Bader charge is not an oxidation state: in a salt it's usually smaller, and in an alloy it also counts how the atoms share the space.", "Our own script averages the atoms' charges, and gives any maximum of the density on a bond between two like atoms of a non-metal or metalloid to those atoms.", "Electrons between the atoms, as in an electride, count as an atom's unless the density has a maximum there."], "values": {"mean_charges_e": {"Ba": 1.29, "Pd": -0.34, "B": 0.04, "P": -0.59}, "mean_basin_volumes_Å3": {"Ba": 23.7, "Pd": 19.4, "B": 7.6, "P": 18.6}}, "structure": {"cell": {"a": 6.106, "c": 17.622}, "sites": [["Ba", "6c", 0, 0, 0.2193], ["Pd", "18h", 0.1537, 0.8463, 0.6087], ["B", "3a", 0, 0, 0], ["P", "3b", 0, 0, 0.5]], "relaxed_in": "r²SCAN", "starting_structure": "a calculated one from the Alexandria database"}, "ground_state": {"method": "r²SCAN", "program": "our DFT code", "energy_above_hull_meV_per_atom": 70, "magnetic_order": "none"}, "run_times": {"this_property": ["Our DFT code, r²SCAN single point with Bader charges (10 atoms, 448 k-points): 50 s on 4 vCPUs (AMD EPYC)."]}}